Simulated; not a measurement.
{"formula": "K3Na2SnP3", "space_group": "Cmce", "property": "point defect", "of": {"defect": "O on P's site", "site": ["P", "16g", 0.1583, 0.2205, 0.604]}, "method": {"name": "HSE06 supercell at one k-point, with the atoms held where r²SCAN+rVV10 left them after a search in PBEsol, and corrected for its size", "program": "VASP 6.6.1, with our DFT code for the band gap and the permittivities, and pydefect 0.10.1 for the correction"}, "notes": ["Charges from +1 to −1 were calculated, in a supercell of 72 atoms whose images lie 10.5 Å apart. There, at one mean-value k-point, away from Γ, VASP relaxed 13 defect structures with PBEsol, and then, with r²SCAN+rVV10, the best at each charge that the defect held. A relaxation stops, often at its first step in the second functional, once it is predicted to gain under 4 meV more in the first or 8 meV in the second, and that gain is counted. One that runs out of steps may have up to 50 meV left. The size correction (after Kumagai and Oba) uses a static permittivity of 8.6 to 13.2 by axis. Of two sites it is on the one that is lowest at a charge of +1, by 0.07 eV in PBEsol. Its other charges were started only there, and on another site its levels may differ.", "VASP then ran HSE06 on four of the defect's structures and on the perfect cell, with the atoms held. Those are the states that were stable in r²SCAN or might become so, and the hybrid hasn't tested any other charge. The valence-band top is the perfect cell's highest level, moved by r²SCAN's step from its k-point to the true top, and the gap of 1.8 eV is HSE06's by our DFT code. These values leave out spin–orbit coupling, which hardly changes the ground state's gap.", "Only the nearest neighbours are listed, so longer bonds may be left out.", "The remaining notes are on the crystal's structure and ground state.", "The gap in r²SCAN+rVV10 is typically 20 to 30% too narrow, by our tests."], "caution": "Some of these results are doubtful; see the notes after them.", "structure": {"cell": {"a": 19.827, "b": 6.617, "c": 14.904}, "sites": [["K", "8f", 0, 0.2359, 0.1802], ["K", "16g", 0.1673, 0.228, 0.8239], ["Na", "8d", 0.0808, 0, 0], ["Na", "8d", 0.2446, 0, 0], ["Sn", "8d", 0.4114, 0, 0], ["P", "8f", 0, 0.2043, 0.407], ["P", "16g", 0.1583, 0.2205, 0.604]], "relaxed_in": "r²SCAN+rVV10", "starting_structure": "a calculated one from the Materials Project"}, "values": {"host_band_gap_eV": 1.82, "stable_charges": null, "transition_levels": [{"charges": "+1/-1", "above_valence_band_eV": null, "below_conduction_band_eV": null}]}, "ground_state": {"method": "r²SCAN+rVV10", "program": "our DFT code", "energy_above_hull_meV_per_atom": 0, "magnetic_order": "none"}, "notes_on_the_results": {"notes": ["As the Fermi level rises through the gap, the defect's charge seems to go from +1 to −1. (+1/−1) isn't settled: at a charge of 0, the study in r²SCAN, with self-interaction taken out, traps its electron, and the hybrid binds it less than that study does, and by under 0.6 eV if at all, on a structure from that study. Whatever that state's energy, the charges +1 and −1 cross 1.70 eV above the valence-band top and 0.12 eV below the conduction-band bottom, so the donor level is at least that deep. The charge of −1 may not be stable at all, since the state at a charge of 0 may lie lower.", "Counting from the valence-band top, the study from r²SCAN+rVV10's energies, in the same gap, has (+1/0) at 1.30 eV. That study's energy at a charge of 0 isn't plain r²SCAN's, whose self-interaction tends to spread a carrier. The trapped electron's energy is taken from its orbital, as calculated in the same structure without that carrier. Not all of that study's levels are settled.", "At a charge of +1, it has 1 Sn at 2.04 Å and 3 Na at 2.31 to 2.49 Å, where P had 1 Sn at 2.54 Å, 3 Na at 2.86 to 2.96 Å and 4 K at 3.28 to 3.53 Å (of which 4 K are now 3.74 to 4.49 Å away), and lies 1.0 Å off the site. At a charge of −1, it has 1 Sn at 2.07 Å, 3 Na at 2.15 to 2.31 Å and 1 K at 2.64 Å, where P had 1 Sn at 2.54 Å, 3 Na at 2.86 to 2.96 Å and 4 K at 3.28 to 3.53 Å (of which 4 K are now 3.96 to 4.85 Å away), and lies 1.6 Å off the site.", "With self-interaction taken out, the study in r²SCAN traps an electron 0.52 eV from the conduction-band bottom, at a charge of 0. Methods can differ by half an eV or more on such a carrier, even on one structure.", "These further numbers aren't settled. A state at a charge of 0 isn't counted, since a carrier is bound less than in r²SCAN with its self-interaction taken out. If it is counted, then by HSE06's own states, at +1, 0 and −1, the metastable (+1/0) lies 0.01 eV below the conduction-band bottom.", "No starting structure put a second electron into the first one's distortion, so a state with two may lie lower than any here, which would deepen its level or add one."], "on_the_method": {"known_error": "Twenty donors' levels were 0.13 eV from measured ones on average, but the eight deeper than 0.1 eV were 0.3 off and the worst 1.2."}}, "run_times": {"this_property": ["Our DFT code, r²SCAN single point (36 atoms, 12 k-points): 25 s on 4 vCPUs (AMD EPYC).", "Our DFT code, r²SCAN single point (36 atoms, 48 k-points): 17 s on 16 vCPUs (AMD EPYC).", "Our DFT code, r²SCAN single point with band energies, 3 runs (36 atoms): from 10 s (24 k-points, bands at 4 k-points) to 27 s (12 k-points, bands at 59 k-points) on 16 vCPUs (AMD EPYC), summing to 57 s.", "Our DFT code, HSE06 single point with band energies (36 atoms, 6 k-points, bands at 2 k-points): 2.8 min on 32 vCPUs (Intel Xeon).", "Our DFT code, r²SCAN DFPT Γ-point phonons, permittivity and Born charges with their ground state (36 atoms, 16 k-points, further k-points of its own for the field's response): 3.0 min on 16 vCPUs (AMD EPYC).", "pydefect, finite-size charge corrections, 17 runs: 1 to 3 s each on 4 vCPUs, summing to 34 s.", "Its runs, timed or not, include those on the perfect crystal, and the semilocal search for the defect's structures."]}}